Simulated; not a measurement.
{"film": "amorphous In–Ga–Zn oxide (In:Ga:Zn = 5:1:3)", "defect": "one added H", "series": "Added H atoms in amorphous In–Ga–Zn oxide (In:Ga:Zn = 5:1:3), from site to site", "method": "Plane-wave PAW DFT in our DFT code, at the one k-point (¼, ¼, ¼) and at the film's own fixed lattice. r²SCAN found the structures, with the middle of a smooth cutoff at 330 eV in the searches and then at 540 eV. HSE06, DD-PBE0 and HISS are single points at those structures, at 510 eV. DD-PBE0 has 1/ε∞ = 0.255 of exact exchange, by the film's calculated ε∞, and HISS is a double range-separated hybrid. An even number of electrons was relaxed without spin, and then tested for a lower magnetic state in r²SCAN, but in the hybrids only at saddles with a narrow gap. \"HSE06, relaxed\" is no single point, but has each structure converged again in HSE06. At each charge DFT relaxed starting structures about the site, and for a full shell that stayed there a learned potential proposed more. The lowest form at the site was taken, which needn't be the lowest in the cell. Where hops were searched, it then settled, step by step, into any lower minimum that it reaches with its electrons kept, either over less than 0.2 eV or, if that minimum is no hop away, by a way no higher than its lowest hop. Values are for the settled form unless they say otherwise. H was searched throughout one sphere, of radius 3.5 Å about an O, so its forms lie at different places. At +1 it's a hydroxyl. At −1 it was searched as H⁻ on metal, and separately as a hydroxyl beside two electrons that metals trap within 4.2 Å of the H, and a level takes the lower of those in each method unless it says otherwise. That second search mostly began by drawing two metals together as the O between them made way. It had no learned potential, hops or settling, so how fast its form arises is unknown, and charge 0 wasn't started from it. A hop moves an O or H by over 1.5 Å to another site, or changes what an H is bonded to. It keeps any trapped electrons at every minimum and saddle on its way, and in r²SCAN has a barrier back of at least 0.15 eV. Its barrier is r²SCAN's highest saddle over the start, with no zero-point energy or correction for images. Where it has several, those within 0.1 eV of that one were tested too, and some lower ones, as where its prefactor is large. Its rate adds the waiting time over any of them that lengthens the wait by a quarter or more in some method. An untested one may still be the slowest. A rate is along that one way, and counts no time in any minimum but the start. A hop's end may fall further. A single hop may be undone, so these aren't the activation energies of diffusion. Climbing-image nudged elastic bands (NEBs) ran towards the likeliest neighbouring minima. A saddle was sought at each hump, and any that converged was relaxed down both sides, until saddles, or NEBs with no hump, joined the two ends, or a few rounds had run. The lowest hops found are given, with each sort of end in turn. Rates are from harmonic transition-state theory with quantum modes and no thermal expansion, times Skodje and Truhlar's tunnelling factor for a parabolic barrier. A prefactor is one saddle's rate divided by exp(−barrier/kT), so it includes the zero-point energy, which the barrier leaves out. Every method's rate has r²SCAN's prefactor, in which any other mode within 15 cm⁻¹ of zero counts as 15. The modes are the whole cell's, at the lower cutoff. Structures and charges are r²SCAN's. In, Ga and Zn count as bonded to O within 2.65, 2.35 and 2.5 Å, and to H within 2.45, 2.2 and 2.25. A bond to O is broken or made if it passes that by 0.15 Å on both sides. Coordinates are in Å from the O, the vacant site, the H or the middle of two H.", "film's_making": "The film is modelled by 6 cubic, periodic and stoichiometric cells of 168 atoms, with no surface and no hydrogen of their own. A learned potential cooled each from a melt, at 10 K/ps from 1,900 to 700 K, at no pressure. 2 more of this film's cells were dropped for beginning to crystallise. r²SCAN relaxed the cells to zero pressure, though a cube keeps a shear stress of about 1 GPa, and aged them: it put a vacancy (neutral, and +2) or a proton at each O, or a hydride beside each metal atom, relaxed, undid that and relaxed again, and kept any form that was over 0.04 eV lower with no O–O or metal–metal bond. A wider search can still find lower ones. A sputtered or ALD film isn't made so, and its structure may differ.", "known_errors": "At 34 sites r²SCAN's search was repeated with twice the effort and another seed. Of their 50 lowest barriers, 37 stayed within 0.05 eV. The rest moved by a median of 24%, and three several-fold, mostly as the defect began in another form. At the full cutoff and with opposite finite differences, 12 hops' r²SCAN prefactors moved by 0.08 of a decade (root mean square; 20%), but the harmonic approximation itself wasn't tested. Converged again in cells eight times as large, in r²SCAN at the lower cutoff, 61 barriers moved by 0.10 eV (root mean square; 12% of their mean), and most where the defect rearranges the film widely. Nine more had saddles whose filled level lay over r²SCAN's conduction edge or within 0.3 eV of it, and at least four of those ionised. Even with their electrons kept at the defect, the nine fell by 25% on average (17% in HSE06 at those structures), and two by over 75%. At the same structures, 31 r²SCAN barriers differed in VASP by 0.05 eV (root mean square; 6%). Against the RPA at the same structures, 36 barriers of defects with H were on average 12% lower in r²SCAN, and 7 to 8% in HSE06 and DD-PBE0, while HISS's scattered by 12%. For 24 of bare vacancies, the root mean square difference was 5% in HSE06 and DD-PBE0, 10% in r²SCAN and 14% in HISS. ", "lab_check": "We found no measurement of single hops in a film, or of H⁻'s, so only H⁺'s long-range diffusion was tested. For H⁺ in crystalline In₂O₃, HSE06's diffusivity at 450 °C was 6 times the measured one, within our bar of 30 times, but its activation energy was 44% (0.21 eV) too high, which misses our bar of 25%. In amorphous InGaZnO₄, HSE06's diffusivity (a geometric mean of eight cells) was off from four measured ones by a factor of 12 (from the logarithms' root mean square), within the bar of 30, being about 12 times too low at 100 °C and 19 times too high at 400. Its activation energy was 54% (0.44 eV) over the slope through those four, which misses the bar of 25%, and the other methods' were 46 to 68% over. The search was widened after the first comparison, in which HSE06 had a factor of 14 and 61%. The four are from one study, by way of a later paper's figure, of films rich in H whose ratio we took to be 1:1:1, and don't lie on one line: deuterium's slope up to 200 °C is 0.89 eV, and H's from 300 °C is 1.29. In crystalline ZnO, where we set no bar as measured slopes disagree, HSE06's diffusivity at 300 °C was about 85 times two measured ones, which traps may lower. Models of films' anneals and transistors' drift that were built on like calculations have missed their tests against measurements.", "cell": {"atoms": "In40 Ga8 Zn24 O96", "side_Å": 12.89, "film's_density_g/cm³": 6.31}, "site": "cell 1, site 118, an O that was chosen at random, apart from its cell's others", "charges": [{"charge": "+1", "start": {"hydrogen_is": "a hydroxyl", "hydrogen": [{"nearest_O_Å": 0.969, "next_O_Å": 2.27, "between_those_O_Å": 2.86, "nearest_O's_metals": "Zn at 2.03 Å (4 O), In at 2.36 Å (6 O), In at 2.39 Å (6 O)", "Bader_charge_e": 0.57}]}, "search": "15 relaxations at neighbouring places, 29 NEBs and 35 saddles", "hops": [{"hop": "the proton moves to another O", "saddles_on_the_way": 1, "H_moves_Å": [1.35], "film's_change": {"furthest_move": "O by 0.67 Å", "move_over_0.5_Å": "2 O and 1 Zn", "bonds_broken": "3 In–O and 2 Zn–O", "bonds_made": "1 In–O and 2 Zn–O"}, "saddle": {"its_unstable_mode_moves_most": "H", "hydrogen": [{"nearest_O_Å": 1.177, "next_O_Å": 1.27, "between_those_O_Å": 2.4, "nearest_O's_metals": "Zn at 1.91 Å (4 O), In at 2.14 Å (5 O), In at 2.32 Å (6 O)", "Bader_charge_e": 0.6}], "atoms_within_3.5_Å_of_the_moving_H_xyz": "H 0.00 0.00 0.00; O -0.41 -0.89 -0.65; O 0.01 0.83 0.96; In -2.10 0.16 0.54; Zn 0.75 -2.14 0.22; Zn 1.28 2.14 0.28; O -2.16 1.01 -1.45; O 1.57 1.72 -1.60; In 1.60 0.14 2.45; In -1.10 -0.62 -2.66; O 2.19 -1.60 1.27; O 2.32 -1.38 -1.46; O -2.02 -1.56 2.01; Ga 2.73 0.37 -1.98", "imaginary_wavenumber_cm⁻¹": 841}, "end": {"hydrogen_is": "a hydroxyl", "hydrogen": [{"nearest_O_Å": 0.987, "next_O_Å": 1.78, "between_those_O_Å": 2.65, "nearest_O's_metals": "Zn at 1.99 Å (4 O), In at 2.35 Å (6 O), In at 2.38 Å (6 O)", "Bader_charge_e": 0.58}]}, "end_over_the_start_eV": {"r²SCAN": 0.56, "HSE06": 0.41, "DD-PBE0": 0.41, "HISS": 0.29, "HSE06, relaxed": 0.39}, "barrier_eV": {"r²SCAN": 0.8, "HSE06": 0.69, "DD-PBE0": 0.7, "HISS": 0.65, "HSE06, relaxed": 0.67}, "barrier's_range_across_methods": {"eV": 0.15, "percent_of_their_mean": 21}, "zero-point_change_eV": -0.08, "rates": {"100 °C": {"prefactor_THz": 510.0, "log10_of_the_rate_per_second": {"r²SCAN": 3.9, "HSE06": 5.4, "DD-PBE0": 5.3, "HISS": 5.9, "HSE06, relaxed": 5.7}, "range_in_decades": 2.0, "H's_rate_over_D's": 4.3}, "250 °C": {"prefactor_THz": 190.0, "log10_of_the_rate_per_second": {"r²SCAN": 6.6, "HSE06": 7.7, "DD-PBE0": 7.6, "HISS": 8.0, "HSE06, relaxed": 7.8}, "range_in_decades": 1.4, "H's_rate_over_D's": 2.9}, "400 °C": {"prefactor_THz": 110.0, "log10_of_the_rate_per_second": {"r²SCAN": 8.1, "HSE06": 8.9, "DD-PBE0": 8.8, "HISS": 9.2, "HSE06, relaxed": 9.1}, "range_in_decades": 1.1, "H's_rate_over_D's": 2.4}}}, {"hop": "the proton moves to another O", "saddles_on_the_way": 2, "H_moves_Å": [3.24], "film's_change": {"furthest_move": "O by 0.71 Å", "move_over_0.5_Å": "1 O and 1 Zn", "bonds_broken": "2 Zn–O", "bonds_made": "3 Zn–O"}, "saddle": {"its_unstable_mode_moves_most": "H", "hydrogen": [{"nearest_O_Å": 1.224, "next_O_Å": 1.23, "between_those_O_Å": 2.41, "nearest_O's_metals": "Zn at 1.90 Å (4 O), In at 2.33 Å (6 O), In at 2.34 Å (6 O), Zn at 2.46 Å (5 O)", "Bader_charge_e": 0.6}], "atoms_within_3.5_Å_of_the_moving_H_xyz": "H 0.00 0.00 0.00; O 1.19 0.25 -0.17; O -1.17 0.15 0.32; In 0.12 1.82 1.21; O -0.29 -1.03 -1.96; Zn 0.93 -2.11 -0.80; Ga -1.29 -0.96 1.85; Zn -2.11 -0.73 -1.16; In 0.68 0.76 -2.39; O -0.15 2.57 -0.77; Zn 2.64 -0.47 0.82; O -0.03 -0.06 2.83; O -1.12 -2.57 1.04; O 1.96 -2.39 0.99; Zn -1.96 2.32 -1.49", "imaginary_wavenumber_cm⁻¹": 955}, "end": {"hydrogen_is": "a hydroxyl", "hydrogen": [{"nearest_O_Å": 0.985, "next_O_Å": 1.89, "between_those_O_Å": 2.72, "nearest_O's_metals": "Ga at 1.95 Å (4 O), Zn at 2.03 Å (4 O), In at 2.41 Å (6 O)", "Bader_charge_e": 0.6}]}, "end_over_the_start_eV": {"r²SCAN": 0.64, "HSE06": 0.58, "DD-PBE0": 0.58, "HISS": 0.56, "HSE06, relaxed": 0.55}, "barrier_eV": {"r²SCAN": 0.85, "HSE06": 0.77, "DD-PBE0": 0.78, "HISS": 0.75, "HSE06, relaxed": 0.75}, "barrier's_range_across_methods": {"eV": 0.1, "percent_of_their_mean": 13}, "zero-point_change_eV": -0.08, "other_saddles_that_slow_it": [{"over_r²SCAN's_highest_eV": {"r²SCAN": -0.07, "HSE06": -0.04, "DD-PBE0": -0.04, "HISS": 0.02}, "imaginary_wavenumber_cm⁻¹": 446, "zero-point_change_eV": -0.03, "prefactor_THz": {"100 °C": 260.0, "250 °C": 250.0, "400 °C": 250.0}}], "rates": {"100 °C": {"prefactor_THz": 600.0, "log10_of_the_rate_per_second": {"r²SCAN": 3.1, "HSE06": 4.1, "DD-PBE0": 4.0, "HISS": 4.0, "HSE06, relaxed": 4.4}, "range_in_decades": 1.3, "H's_rate_over_D's": 3.9}, "250 °C": {"prefactor_THz": 210.0, "log10_of_the_rate_per_second": {"r²SCAN": 6.0, "HSE06": 6.8, "DD-PBE0": 6.7, "HISS": 6.8, "HSE06, relaxed": 7.0}, "range_in_decades": 0.9, "H's_rate_over_D's": 2.8}, "400 °C": {"prefactor_THz": 120.0, "log10_of_the_rate_per_second": {"r²SCAN": 7.6, "HSE06": 8.2, "DD-PBE0": 8.2, "HISS": 8.3, "HSE06, relaxed": 8.4}, "range_in_decades": 0.7, "H's_rate_over_D's": 2.3}}, "notes": ["Its rates, and H's over D's (in r²SCAN), count the other saddle given too, while the barrier and the prefactor beside them are those of r²SCAN's highest alone. A height over it is from single points at both saddles, as the search left them, with spin tested only at a narrow gap. Relaxed HSE06 takes HSE06's."]}, {"hop": "the proton moves to another O", "saddles_on_the_way": 3, "at_the_highest": "H turns on its O", "H_moves_Å": [4.05], "film's_change": {"furthest_move": "Zn by 1.32 Å", "move_over_0.5_Å": "1 Zn and 4 O", "bonds_broken": "1 In–O and 3 Zn–O", "bonds_made": "4 Zn–O"}, "saddle": {"its_unstable_mode_moves_most": "H", "hydrogen": [{"nearest_O_Å": 0.968, "next_O_Å": 2.28, "between_those_O_Å": 2.97, "nearest_O's_metals": "Zn at 1.88 Å (4 O), In at 2.27 Å (6 O), In at 2.48 Å (6 O)", "Bader_charge_e": 0.56}], "atoms_within_3.5_Å_of_the_moving_H_xyz": "H 0.00 0.00 0.00; O 0.40 0.78 -0.42; Zn 0.14 -1.69 -1.17; O 1.04 -1.93 0.62; Zn 2.05 0.97 0.44; O -1.11 -0.49 -2.16; In -0.80 2.24 0.84; O -0.80 0.50 2.35; O -2.52 0.84 0.16; Ga -2.18 -0.43 1.54; O -1.99 -2.01 0.71; In -0.25 1.32 -2.76; Zn -2.94 -0.13 -1.44; O 1.94 -1.76 -1.98; O 1.32 2.74 1.30; O -0.94 2.98 -1.18", "imaginary_wavenumber_cm⁻¹": 122}, "end": {"hydrogen_is": "a hydroxyl", "hydrogen": [{"nearest_O_Å": 1.007, "next_O_Å": 1.65, "between_those_O_Å": 2.63, "nearest_O's_metals": "In at 2.16 Å (5 O), In at 2.19 Å (6 O), Zn at 2.29 Å (5 O)", "Bader_charge_e": 0.61}]}, "end_over_the_start_eV": {"r²SCAN": 0.31, "HSE06": 0.23, "DD-PBE0": 0.23, "HISS": 0.14, "HSE06, relaxed": 0.22}, "barrier_eV": {"r²SCAN": 0.91, "HSE06": 0.79, "DD-PBE0": 0.79, "HISS": 0.69, "HSE06, relaxed": 0.77}, "barrier's_range_across_methods": {"eV": 0.21, "percent_of_their_mean": 27}, "zero-point_change_eV": 0.04, "other_saddles_that_slow_it": [{"over_r²SCAN's_highest_eV": {"r²SCAN": 0.0, "HSE06": 0.01, "DD-PBE0": 0.01, "HISS": 0.05}, "imaginary_wavenumber_cm⁻¹": 845, "zero-point_change_eV": -0.07, "prefactor_THz": {"100 °C": 140.0, "250 °C": 54.0, "400 °C": 32.0}}], "rates": {"100 °C": {"prefactor_THz": 2.5, "log10_of_the_rate_per_second": {"r²SCAN": 0.2, "HSE06": 1.7, "DD-PBE0": 1.7, "HISS": 3.0, "HSE06, relaxed": 2.0}, "range_in_decades": 2.8, "H's_rate_over_D's": 1.2}, "250 °C": {"prefactor_THz": 3.2, "log10_of_the_rate_per_second": {"r²SCAN": 3.7, "HSE06": 4.9, "DD-PBE0": 4.9, "HISS": 5.8, "HSE06, relaxed": 5.0}, "range_in_decades": 2.0, "H's_rate_over_D's": 1.2}, "400 °C": {"prefactor_THz": 3.5, "log10_of_the_rate_per_second": {"r²SCAN": 5.7, "HSE06": 6.6, "DD-PBE0": 6.6, "HISS": 7.3, "HSE06, relaxed": 6.7}, "range_in_decades": 1.5, "H's_rate_over_D's": 1.2}}, "notes": ["Its rates, and H's over D's (in r²SCAN), count the other saddle given too, while the barrier and the prefactor beside them are those of r²SCAN's highest alone. A height over it is from single points at both saddles, as the search left them, with spin tested only at a narrow gap. Relaxed HSE06 takes HSE06's."]}]}, {"charge": "−1", "start": {"hydrogen_is": "H on metal", "hydrogen": [{"nearest_O_Å": 2.394, "its_metals": "In at 1.78 Å (6 O), In at 2.06 Å (5 O)", "Bader_charge_e": -0.44}]}, "search": "22 relaxations at neighbouring places, 15 NEBs and 20 saddles", "ionising": "It can give electrons to the conduction band, as it becomes a hydroxyl. In r²SCAN the lowest such way found has its top 0.73 eV over the start. That is only an upper bound, and has no rate, since the band lies well over its true edge at this k-point.", "hops": [{"hop": "H moves among the metals", "saddles_on_the_way": 1, "H_moves_Å": [2.39], "film's_change": {"furthest_move": "O by 1.05 Å", "move_over_0.5_Å": "2 O and 1 Zn", "bonds_broken": "4 In–O", "bonds_made": "2 In–O and 2 Zn–O"}, "saddle": {"its_unstable_mode_moves_most": "H", "hydrogen": [{"nearest_O_Å": 2.156, "its_metals": "In at 1.97 Å (5 O), In at 2.16 Å (5 O), In at 2.24 Å (5 O)", "Bader_charge_e": -0.45}], "atoms_within_3.5_Å_of_the_moving_H_xyz": "H 0.00 0.00 0.00; In -1.52 1.24 -0.11; O 0.51 -2.07 -0.29; In 1.87 0.63 -0.87; In 0.69 0.06 2.13; O 0.34 1.96 -1.34; O -1.27 0.85 2.06; O 1.61 1.79 1.21; In -0.01 -1.62 -2.25; O -0.40 -1.85 2.48; O -3.18 -0.07 0.19; Zn -2.28 -0.93 2.13; O 1.82 -0.61 -2.71; O 2.49 -1.09 1.96", "imaginary_wavenumber_cm⁻¹": 96}, "end": {"hydrogen_is": "H on metal", "hydrogen": [{"nearest_O_Å": 2.133, "its_metals": "In at 1.81 Å (4 O), In at 1.87 Å (5 O)", "Bader_charge_e": -0.4}]}, "end_over_the_start_eV": {"r²SCAN": 0.49, "HSE06": 0.35, "DD-PBE0": 0.35, "HISS": 0.27}, "barrier_eV": {"r²SCAN": 0.64, "HSE06": 0.6, "DD-PBE0": 0.6, "HISS": 0.61, "HSE06, relaxed": 0.61}, "barrier's_range_across_methods": {"eV": 0.04, "percent_of_their_mean": 6}, "zero-point_change_eV": -0.01, "rates": {"100 °C": {"prefactor_THz": 3.4, "log10_of_the_rate_per_second": {"r²SCAN": 3.9, "HSE06": 4.4, "DD-PBE0": 4.4, "HISS": 4.3, "HSE06, relaxed": 4.3}, "range_in_decades": 0.5, "H's_rate_over_D's": 1.4}, "250 °C": {"prefactor_THz": 2.9, "log10_of_the_rate_per_second": {"r²SCAN": 6.3, "HSE06": 6.7, "DD-PBE0": 6.6, "HISS": 6.6, "HSE06, relaxed": 6.6}, "range_in_decades": 0.4, "H's_rate_over_D's": 1.3}, "400 °C": {"prefactor_THz": 2.7, "log10_of_the_rate_per_second": {"r²SCAN": 7.6, "HSE06": 7.9, "DD-PBE0": 7.9, "HISS": 7.9, "HSE06, relaxed": 7.9}, "range_in_decades": 0.3, "H's_rate_over_D's": 1.2}}, "notes": ["At the end, relaxing in HSE06 led to another structure, with a move of 0.9 Å, so that has no value."]}, {"hop": "H moves among the metals", "saddles_on_the_way": 1, "H_moves_Å": [2.79], "film's_change": {"furthest_move": "O by 1.16 Å", "move_over_0.5_Å": "1 O", "bonds_broken": "2 In–O", "bonds_made": "1 In–O"}, "saddle": {"its_unstable_mode_moves_most": "H", "hydrogen": [{"nearest_O_Å": 2.199, "its_metals": "In at 1.82 Å (5 O), Zn at 2.02 Å (4 O)", "Bader_charge_e": -0.4}], "atoms_within_3.5_Å_of_the_moving_H_xyz": "H 0.00 0.00 0.00; In 0.93 0.10 -1.56; Zn -2.01 -0.22 -0.08; O 1.98 0.70 0.65; O -1.33 -0.74 -1.77; O -1.61 -1.05 1.71; In 0.34 -1.88 1.75; O -2.22 1.51 0.72; O 0.46 -2.89 -0.18; Zn -1.27 0.71 2.65; In -0.69 2.92 0.42; O 0.60 -0.25 3.06; Zn -0.48 -2.48 -1.89; O -0.05 1.53 -2.87; O -0.17 2.42 2.44; O 0.99 -1.62 -2.90", "imaginary_wavenumber_cm⁻¹": 282}, "end": {"hydrogen_is": "H on metal", "hydrogen": [{"nearest_O_Å": 2.293, "its_metals": "In at 1.91 Å (5 O), In at 1.98 Å (5 O)", "Bader_charge_e": -0.44}]}, "end_over_the_start_eV": {"r²SCAN": 0.11, "HSE06": 0.02, "DD-PBE0": 0.01, "HISS": -0.07, "HSE06, relaxed": 0.02}, "barrier_eV": {"r²SCAN": 0.79, "HSE06": 0.72, "DD-PBE0": 0.72, "HISS": 0.72, "HSE06, relaxed": 0.71}, "barrier's_range_across_methods": {"eV": 0.08, "percent_of_their_mean": 11}, "zero-point_change_eV": -0.02, "rates": {"100 °C": {"prefactor_THz": 28.0, "log10_of_the_rate_per_second": {"r²SCAN": 2.8, "HSE06": 3.7, "DD-PBE0": 3.7, "HISS": 3.7, "HSE06, relaxed": 3.9}, "range_in_decades": 1.1, "H's_rate_over_D's": 1.5}, "250 °C": {"prefactor_THz": 25.0, "log10_of_the_rate_per_second": {"r²SCAN": 5.8, "HSE06": 6.4, "DD-PBE0": 6.4, "HISS": 6.4, "HSE06, relaxed": 6.6}, "range_in_decades": 0.8, "H's_rate_over_D's": 1.4}, "400 °C": {"prefactor_THz": 24.0, "log10_of_the_rate_per_second": {"r²SCAN": 7.5, "HSE06": 8.0, "DD-PBE0": 8.0, "HISS": 8.0, "HSE06, relaxed": 8.1}, "range_in_decades": 0.6, "H's_rate_over_D's": 1.4}}}]}], "note_on_the_runs": "A run of rough relaxations has up to four, with the time of all and the steps of the longest.", "run_times": ["rough r²SCAN relaxations of a search, in our DFT code, 10 runs (169 atoms): 198 to 509 s each on 8 vCPUs (AMD EPYC).", "rough r²SCAN bands, with their saddles and descents, in our DFT code, 44 runs (169 atoms): 119 to 2,377 s each on 8 vCPUs (AMD EPYC).", "r²SCAN saddle search and single point, in our DFT code, 6 runs (169 atoms): 285 to 498 s each on 8 vCPUs (AMD EPYC).", "single points in HSE06, DD-PBE0, HISS, with the search for lower states, in our DFT code, 10 runs (169 atoms): 46 to 62 s each on one H200.", "HSE06 saddle search and single point, in our DFT code, 5 runs (169 atoms): 28 to 43 s each on one H200.", "r²SCAN relaxation and single point, in our DFT code, 5 runs (169 atoms): 229 to 303 s each on 8 vCPUs (AMD EPYC).", "HSE06 relaxation and single point, in our DFT code, 5 runs (169 atoms): 23 to 30 s each on one H200.", "the whole cell's rough r²SCAN force constants, by finite differences, in our DFT code, 7 runs (169 atoms): 185 to 248 s each on one H200.", "the whole cell's rough r²SCAN force constants, by finite differences, in our DFT code, 2 runs (169 atoms): 195 to 196 s each on one H100.", "single points in r²SCAN, HSE06, DD-PBE0, HISS, with the search for lower states, in our DFT code, 4 runs (169 atoms): 40 to 49 s each on one H100."]}